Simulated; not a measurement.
{"formula": "SrBiCuSe3", "space_group": "P2_1/m", "property": "relaxed structure and formation energy", "method": {"name": "r²SCAN+rVV10", "program": "dft", "known_error": "On compounds with a large volume per atom in our tests, it missed measured formation enthalpies by 0.06 eV per atom and volumes by 1.7% on average. Its competing phases and elements may have used one too. Put on one zero, their energies agreed within 0.13 meV per atom in nine of ten, but about one magnetic run in fifty ended in another state."}, "notes": ["A learned potential took the relaxation's first steps, and DFT finished it. No distortion of lower symmetry was looked for, except any that an order of spins or orbitals brings, so the crystal may be unstable against one.", "The values with spin–orbit coupling rest on a further run, with no atom moved. All the others leave it out. In our tests on four compounds of Pb, formation energies lay 0.12 eV per atom below measured enthalpies on average without the coupling, and 0.03 below with it.", "The hull is built from a list of measured and predicted phases of these elements, in the same method. Most of those were relaxed by a learned potential and then loosely by DFT, which in a few left the potential's cell as it was.", "In our tests the cohesive energies of 22 transition metals missed by 0.4 eV per atom on average, and a compound carries its elements' errors in proportion.", "Without spin–orbit coupling, which lowers free atoms of Tl, Pb, Bi and Po, the cohesive energy is too high.", "A label such as Se1 counts that element's sites, in the structure's order.", "Our list of phases has no other structure of this formula, so none was compared.", "Its two gaps alone don't show whether spin–orbit coupling has inverted the bands.", "r²SCAN+rVV10 puts Cu's and Ag's filled d levels too high, so such a compound's gap is typically 0.6 to 1.1 eV too narrow, and can close.", "With spin–orbit coupling a gap in r²SCAN+rVV10 is usually too narrow, unless the bands are inverted, so it needn't be nearer the real one than the gap without."], "values": {"formation_energy_eV_per_atom": -0.995, "energy_above_hull_meV_per_atom": 25, "cohesive_energy_eV_per_atom": 3.78, "band_gap_eV": 0.94, "gap_is_direct": false, "least_direct_gap_eV": 0.96, "density_g_per_cm3": 6.34, "volume_Å3_per_atom": 26.08, "magnetic_order": "none", "formation_energy_with_spin_orbit_eV_per_atom": -0.944, "band_gap_with_spin_orbit_eV": 0.35, "least_direct_gap_with_spin_orbit_eV": 0.38, "dimensions_of_bonding": 3, "is_polar": false, "nearest_neighbours_Å": {"Cu–Se": 2.46, "Bi–Se": 2.89, "Sr–Se": 3.14}, "neighbours": {"Sr": "7 Se at 3.14 to 3.27 Å", "Bi": "6 Se at 2.89 to 2.95 Å [BiSe₆ octahedron]", "Cu": "4 Se (1 at 2.46, 2 at 2.54 and 1 at 2.57 Å) and 2 Cu at 2.62 Å [CuSe₄ tetrahedron, angles 101 to 117°]", "Se1": "1 Cu at 2.57 Å, 2 Bi at 2.92 Å and 3 Sr (2 at 3.17 and 1 at 3.27 Å)", "Se2": "3 Bi (2 at 2.93 and 1 at 2.95 Å) and 2 Sr at 3.16 Å", "Se3": "3 Cu (1 at 2.46 and 2 at 2.54 Å), 1 Bi at 2.89 Å and 2 Sr at 3.14 Å"}, "shortest_distances_of_other_pairs_Å": {"Sr–Cu": 3.32, "Bi–Cu": 3.54}, "lowest_mixture_of_other_formulas": [{"formula": "Sr4Bi6Se13", "space_group": "P2_1/m", "share_of_atoms": 0.639, "formation_energy_eV_per_atom": -1.122, "structure_is_from": "the Materials Project"}, {"formula": "Cu3Se2", "space_group": "P-42_1m", "share_of_atoms": 0.208, "formation_energy_eV_per_atom": -0.182, "structure_is_from": "the Materials Project"}, {"formula": "SrSe", "space_group": "Fm-3m", "share_of_atoms": 0.111, "formation_energy_eV_per_atom": -2.388, "structure_is_from": "the Materials Project"}, {"formula": "Cu", "share_of_atoms": 0.042}], "energy_above_that_mixture_meV_per_atom": 25}, "structure": {"cell": {"a": 8.704, "b": 4.108, "c": 8.971, "beta": 102.7}, "sites": [["Sr", "2e", 0.1774, 0.25, 0.2408], ["Bi", "2e", 0.6671, 0.25, 0.1624], ["Cu", "2e", 0.0724, 0.25, 0.5751], ["Se", "2e", 0.1025, 0.25, 0.8668], ["Se", "2e", 0.5707, 0.25, 0.8261], ["Se", "2e", 0.7842, 0.25, 0.4894]], "relaxed_in": "r²SCAN+rVV10", "before_relaxation": {"source": "a calculated one from the Alexandria database", "space_group": "P2_1/m", "cell": {"a": 8.816, "b": 4.156, "c": 9.071, "beta": 102.19}, "sites": [["Sr", "2e", 0.1737, 0.25, 0.2407], ["Bi", "2e", 0.6656, 0.25, 0.1628], ["Cu", "2e", 0.0728, 0.25, 0.5757], ["Se", "2e", 0.105, 0.25, 0.8673], ["Se", "2e", 0.5735, 0.25, 0.8302], ["Se", "2e", 0.7851, 0.25, 0.4908]]}}, "notes_on_the_results": {"notes": ["Through its 7 Se, Sr shares faces with 2 Sr, edges with 2 Sr, 4 Bi and 3 Cu, and corners with 6 Bi and 3 Cu. Through its 6 Se, Bi shares edges with 4 Sr, 4 Bi and 2 Cu, and corners with 6 Sr and 1 Cu. Through its 4 Se, Cu shares edges with 3 Sr, 2 Bi and 2 Cu, and corners with 3 Sr, 1 Bi and 2 Cu (Cu–Se–Cu 108°).", "The formation energy is relative to fcc Sr (ferromagnetic in r²SCAN+rVV10, unlike the real metal; the moments lower that metal by about 8 meV per Sr atom), rhombohedral Bi, fcc Cu and trigonal Se.", "No moments survive from a start with parallel spins.", "The band gap is indirect, from the zone-boundary point k = (0, 0, 0.5) to a point near k = (0.5, 0, −0.2). The least direct gap lies at a point near k = (0.5, 0, −0.2). Here k is in the reciprocal axes of the conventional cell."]}, "run_times": {"relaxation_and_ground_state": ["The learned potential PET-MAD, first guess at the structure, which DFT may not use (12 atoms): 23 s on 4 vCPUs (Intel Xeon).", "r²SCAN+rVV10 single point, 2 runs (12 atoms, 36 k-points): 14 s and 23 s (spin-polarised) on 4 vCPUs (AMD EPYC).", "r²SCAN+rVV10 single point, 2 runs (12 atoms): 12 s (144 k-points) and 15 s (140 k-points) on 16 vCPUs (AMD EPYC).", "r²SCAN+rVV10 relaxation (12 atoms, 72 k-points, 6 steps): 17 s on 16 vCPUs (AMD EPYC).", "r²SCAN+rVV10 single point with band energies, 2 runs (12 atoms, 72 k-points): 10 s (bands at 38 k-points) and 23 s (bands at 141 k-points) on 16 vCPUs (AMD EPYC).", "r²SCAN+rVV10+SOC single point with band energies, 2 runs (12 atoms, 36 k-points): 20 s (with a search for the band edges over many further k-points) and 21 s (bands at 14 k-points) on 16 vCPUs (AMD EPYC).", "Together these used 35 vCPU-minutes."]}}